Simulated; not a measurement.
{"formula": "Eu2Mg17", "space_group": "P6_3/mmc", "property": "relaxed structure and formation energy", "method": {"name": "r²SCAN", "program": "dft", "known_error": "On alloys and other crystals with few anions or none in our tests, it missed measured formation enthalpies by 0.05 eV per atom and volumes by 1.5% on average. Its competing phases and elements may have used any of our builds. Put on one zero, their energies agreed within 0.13 meV per atom in nine of ten, but about one magnetic run in fifty ended in another state."}, "notes": ["A learned potential took the relaxation's first steps, and DFT finished it. No distortion of lower symmetry was looked for, except any that an order of spins or orbitals brings, so the crystal may be unstable against one.", "The hull is built from a list of measured and predicted phases of these elements, in the same method. Most of those were relaxed by a learned potential and then loosely by DFT, which in a few left the potential's cell as it was.", "The states at the Fermi level are averaged over about 0.1 eV.", "A label such as Eu1 counts that element's sites, in the structure's order.", "r²SCAN puts Eu's filled 4f levels too high, which narrows the gap of a compound of divalent Eu or closes it, and its volume can be 5% too small.", "r²SCAN can choose the wrong magnetic order in a metal."], "caution": "Some of these results are doubtful; see the notes after them.", "values": {"formation_energy_eV_per_atom": -0.057, "energy_above_hull_meV_per_atom": 0, "cohesive_energy_eV_per_atom": 1.82, "band_gap_eV": 0.0, "states_at_fermi_level_per_eV_per_atom": 0.46, "unenhanced_sommerfeld_coefficient_mJ_per_K2_per_mol_of_atoms": 1.09, "density_g_per_cm3": 2.49, "volume_Å3_per_atom": 25.13, "magnetic_order": "ferrimagnetic", "kind_of_order_is_decided_in_this_method": true, "net_moment_μB_per_formula_unit": 0.24, "dimensions_of_bonding": 3, "is_polar": false, "nearest_neighbours_Å": {"Mg–Mg": 3.0, "Eu–Mg": 3.59}, "neighbours": {"Eu1": "18 Mg (6 at 3.62, 6 at 3.78 and 6 at 4.06 Å)", "Eu2": "20 Mg at 3.59 to 3.94 Å", "Mg1": "13 Mg at 3.04 to 3.46 Å and 1 Eu at 3.59 Å", "Mg2": "10 Mg (4 at 3.02, 4 at 3.03 and 2 at 3.17 Å) and 2 Eu at 3.94 Å [icosahedron]", "Mg3": "10 Mg at 3.03 to 3.46 Å and 2 Eu at 3.62 and 3.69 Å", "Mg4": "9 Mg at 3.00 to 3.28 Å and 3 Eu (1 at 3.78, 1 at 3.83 and 1 at 4.06 Å) [distorted icosahedron]"}, "lowest_mixture_of_other_formulas": [{"formula": "EuMg12", "space_group": "I4/mmm", "share_of_atoms": 0.782, "formation_energy_eV_per_atom": -0.037, "structure_is_by_analogy": true}, {"formula": "Eu6Mg23", "space_group": "Fm-3m", "share_of_atoms": 0.218, "formation_energy_eV_per_atom": -0.092, "structure_is_by_analogy": true}], "energy_above_that_mixture_meV_per_atom": -8}, "structure": {"cell": {"a": 10.393, "c": 10.21}, "sites": [["Eu", "2b", 0, 0, 0.25], ["Eu", "2c", "1/3", "2/3", 0.25], ["Mg", "4f", "1/3", "2/3", 0.6012], ["Mg", "6g", 0.5, 0, 0], ["Mg", "12j", 0.3651, 0.0364, 0.25], ["Mg", "12k", 0.1648, 0.3296, 0.0211]], "relaxed_in": "r²SCAN", "before_relaxation": {"source": "a calculated one from the Open Quantum Materials Database", "space_group": "P6_3/mmc", "cell": {"a": 10.449, "c": 10.249}, "sites": [["Eu", "2b", 0, 0, 0.25], ["Eu", "2c", "1/3", "2/3", 0.25], ["Mg", "4f", "1/3", "2/3", 0.6019], ["Mg", "6g", 0.5, 0, 0], ["Mg", "12j", 0.365, 0.0361, 0.25], ["Mg", "12k", 0.165, 0.33, 0.021]]}}, "notes_on_the_results": {"notes": ["The formation energy is relative to distorted bcc Eu (antiferromagnetic in r²SCAN) and hcp Mg.", "Another structure of this formula, one built by analogy with a form of Ba₂Mg₁₇, in space group R-3m, lies 1 meV per atom above the crystal, which counts as a tie, and has nearly the same volume.", "The relaxed crystal is itself among the listed phases, one built by analogy.", "Its opposed Eu moments are equal, as in an antiferromagnet, and it counts as ferrimagnetic only because no symmetry relates their sites."]}, "run_times": {"relaxation_and_ground_state": ["The learned potential PET-OMat, first guess at the structure, which DFT may not use (38 atoms): 10 s on 4 vCPUs (AMD EPYC).", "r²SCAN single point, 17 runs (spin-polarised): from 23 s (38 atoms, 3×3×3 k-mesh) to 86 s (76 atoms, 32 k-points, light settings) on 16 vCPUs (AMD EPYC), summing to 15 min.", "r²SCAN relaxation (38 atoms, 4×4×4 k-mesh, spin-polarised, 4 steps): 56 s on 16 vCPUs (AMD EPYC).", "r²SCAN single point with band energies (38 atoms, 5×5×5 k-mesh, bands at 56 k-points, spin-polarised): 1.8 min on 16 vCPUs (AMD EPYC).", "Together these used 4.7 vCPU-hours."]}}